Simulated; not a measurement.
{"formula": "K8Cr4UO18(NO3)2", "space_group": "P-1", "property": "Bader charges", "method": {"name": "r²SCAN, with Bader's analysis of the density", "program": "our DFT code", "known_error": "In our tests on over 100 crystals, our DFT code's and VASP's mean charges of an element differed by 0.01 e in the median, and by about 0.3 e at most, in perchlorates, where our DFT code's match a calculation with all the electrons."}, "notes": ["Sites are numbered by element in the order of the structure's list, and are given only where an element's atoms differ by 0.05 e or more.", "A Bader charge is not an oxidation state: in a salt it's usually smaller, and in an alloy it also counts how the atoms share the space.", "Our own script averages the atoms' charges, and gives any maximum of the density on a bond between two like atoms of a non-metal or metalloid to those atoms.", "The values leave out spin–orbit coupling.", "The remaining notes are on the crystal's structure and ground state.", "Where empty 5f levels set the gap, that in r²SCAN can be far narrower than a hybrid functional's, and we haven't tested it against measurement.", "With spin–orbit coupling a gap in r²SCAN is usually too narrow, so it needn't be nearer the real one than the gap without."], "caution": "The crystal's structure or ground state is in some doubt; see the notes after the results.", "values": {"mean_charges_e": {"K": 0.89, "Cr": 2.18, "U": 3.04, "N": 0.89, "O": -0.86}, "charges_of_unlike_sites_e": {"O1": -0.93, "O2": -1.08, "O3": -1.09, "O4": -0.92, "O5": -0.88, "O6": -0.89, "O7": -0.96, "O8": -0.9, "O9": -0.91, "O10": -0.59, "O11": -0.59, "O12": -0.61}, "mean_basin_volumes_Å3": {"K": 19.4, "Cr": 7.2, "U": 14.9, "N": 5.6, "O": 16.9}}, "structure": {"cell": {"a": 6.993, "b": 9.712, "c": 9.688, "alpha": 105.84, "beta": 98.32, "gamma": 93.11}, "sites": [["K", "2i", -0.0067, 0.2632, 0.7529], ["K", "2i", 0.2581, 0.5098, 0.5433], ["K", "2i", 0.383, 0.0933, 0.3522], ["K", "2i", 0.3877, 0.6874, 0.9441], ["Cr", "2i", 0.1227, 0.8737, 0.6347], ["Cr", "2i", 0.1477, 0.3898, 0.1618], ["U", "1a", 0, 0, 0], ["N", "2i", 0.4974, 0.7023, 0.2916], ["O", "2i", 0.0095, 0.4705, 0.2739], ["O", "2i", 0.0175, 0.2411, 0.0398], ["O", "2i", 0.0129, 0.9844, 0.7637], ["O", "2i", 0.0406, 0.2468, 0.4759], ["O", "2i", 0.2185, 0.4958, 0.0728], ["O", "2i", 0.2287, 0.9661, 0.5465], ["O", "2i", 0.2608, 0.0059, 0.0456], ["O", "2i", 0.2841, 0.7942, 0.7138], ["O", "2i", 0.3352, 0.3445, 0.2533], ["O", "2i", 0.3801, 0.3653, 0.7745], ["O", "2i", 0.4112, 0.7933, 0.2433], ["O", "2i", 0.46, 0.6783, 0.4064]], "relaxed_in": "r²SCAN", "starting_structure": "a measured one from the Crystallography Open Database"}, "ground_state": {"method": "r²SCAN", "program": "our DFT code", "energy_above_hull_meV_per_atom": 0, "magnetic_order": "none"}, "notes_on_the_results": {"notes": ["The remaining notes are on the crystal's structure and ground state.", "The ground state's band edges weren't searched for again with spin–orbit coupling, so its gap with that may be too wide."]}, "run_times": {"this_property": ["Our DFT code, r²SCAN single point with Bader charges (39 atoms, 72 k-points): 60 s on 16 vCPUs (AMD EPYC)."]}}